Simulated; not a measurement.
{"formula": "NiCoO3", "space_group": "P-1", "property": "relaxed structure and formation energy", "method": {"name": "r²SCAN+U (U = 2.4 eV on Ni and 2.3 eV on Co)", "program": "dft", "known_error": "On oxides and halides with a U in our tests, it missed measured formation enthalpies by 0.03 eV per atom and volumes by 1% on average. Its competing phases and elements may have used any of our builds. Put on one zero, their energies agreed within 0.13 meV per atom in nine of ten, but about one magnetic run in fifty ended in another state."}, "notes": ["The hull is built from a list of measured and predicted phases of these elements, in the same method. Most of those were relaxed by a learned potential and then loosely by DFT, which in a few left the potential's cell as it was.", "The energies of the metals with a U, and of O₂, F₂ and Cl₂, each have a shift that is fitted to measured formation enthalpies.", "A label such as O1 counts that element's sites, in the structure's order.", "The formation energy is relative to Ni's fitted energy, Co's fitted energy and O₂'s fitted energy.", "The relaxed crystal is itself among the listed phases, one from the Materials Project.", "Its gap is called direct or indirect in the zone of the magnetic cell, which is twice as large as the crystal's primitive cell and folds its bands.", "In our tests on oxides, the gap in r²SCAN with a U missed measured ones by 0.5 eV on average, and was about as often too wide as too narrow.", "r²SCAN+U can choose the wrong magnetic order, or give one to a crystal that really has none."], "caution": "Some of these results are doubtful; see the notes after them.", "values": {"formation_energy_eV_per_atom": -1.044, "energy_above_hull_meV_per_atom": 67, "band_gap_eV": 1.03, "gap_is_direct": false, "least_direct_gap_eV": 1.13, "density_g_per_cm3": 6.02, "volume_Å3_per_atom": 9.14, "magnetic_order": "antiferromagnetic", "kind_of_order_is_decided_in_this_method": true, "net_moment_μB_per_formula_unit": 0.0, "dimensions_of_bonding": 3, "is_polar": false, "nearest_neighbours_Å": {"Co–O": 1.83, "Ni–O": 1.97}, "neighbours": {"Ni": "6 O at 1.97 to 2.13 Å [NiO₆ octahedron, angles 74 to 102°]", "Co": "6 O at 1.83 to 1.91 Å [CoO₆ octahedron, angles 82 to 99°]", "O1": "2 Co at 1.83 and 1.90 Å and 2 Ni at 1.98 and 2.13 Å", "O2": "2 Co at 1.84 and 1.91 Å and 2 Ni at 1.98 and 2.10 Å", "O3": "2 Co at 1.87 and 1.91 Å and 2 Ni at 1.97 and 2.08 Å"}, "shortest_distances_of_other_pairs_Å": {"Ni–Co": 2.66, "Co–Co": 2.78, "Ni–Ni": 2.85}, "lowest_mixture_of_other_formulas": [{"formula": "Co3O4", "space_group": "Fd-3m", "share_of_atoms": 0.467, "formation_energy_eV_per_atom": -1.309, "structure_is_from": "the Materials Project"}, {"formula": "Ni7O8", "space_group": "Fm-3m", "share_of_atoms": 0.429, "formation_energy_eV_per_atom": -1.166, "structure_is_from": "our own calculations"}, {"formula": "O2", "share_of_atoms": 0.105}], "energy_above_that_mixture_meV_per_atom": 67}, "structure": {"cell": {"a": 4.829, "b": 4.831, "c": 5.248, "alpha": 116.44, "beta": 90.66, "gamma": 119.27}, "sites": [["Ni", "2i", 0.146, 0.289, 0.4348], ["Co", "2i", 0.3372, 0.6858, 0.0261], ["O", "2i", 0.0612, 0.787, 0.2265], ["O", "2i", 0.276, 0.8208, 0.7633], ["O", "2i", 0.45, 0.5082, 0.2339]], "relaxed_in": "r²SCAN+U (U = 2.4 eV on Ni and 2.3 eV on Co)", "before_relaxation": {"source": "a calculated one from the Materials Project", "space_group": "P1", "cell": {"a": 4.883, "b": 4.94, "c": 5.296, "alpha": 62.6, "beta": 89.62, "gamma": 61.62}, "sites": [["Ni", "1a", 0, 0, 0], ["Ni", "1a", 0.2928, 0.4201, 0.8705], ["Co", "1a", 0.4929, 0.0165, 0.4676], ["Co", "1a", 0.8056, 0.4028, 0.4038], ["O", "1a", 0.0636, 0.5191, 0.1852], ["O", "1a", 0.2002, 0.9321, 0.6582], ["O", "1a", 0.4296, 0.878, 0.2046], ["O", "1a", 0.5948, 0.2063, 0.666], ["O", "1a", 0.6892, 0.2274, 0.1962], ["O", "1a", 0.8834, 0.5195, 0.6743]]}}, "notes_on_the_results": {"notes": ["DFT reaches this structure both by itself and after a learned potential has taken the relaxation's first steps. No distortion of lower symmetry was looked for, except any that an order of spins or orbitals brings, so the crystal may be unstable against one.", "The crystal's relaxation began in space group P1 with 10 atoms in the primitive cell, and ended within 0.03 Å of the higher symmetry of space group P-1.", "Through its 6 O, Ni shares a face with 1 Co, edges with 3 Ni, and corners with 9 Co. Through its 6 O, Co shares a face with 1 Ni, edges with 3 Co, and corners with 9 Ni.", "Another structure of this formula, one from the Materials Project in space group R-3, lies 3 meV per atom below the crystal, which counts as a tie, and its volume is about 3% smaller.", "Against the structure on which the magnetic orders were first compared, the lowest one's relaxation strains the crystal by up to 1.7% and shifts atoms by up to 0.04 Å.", "Occupations of the d shells' natural orbitals, out of 1 for each spin, with U = 2.3 eV on Co and 2.4 eV on Ni: Ni, majority 0.99 × 3, 0.98 × 2 and minority 0.99 × 2, 0.98, 0.17, 0.16; Co, majority 1.00, 0.99 × 2, 0.52, 0.51 and minority 0.99 × 2, 0.51, 0.33, 0.26.", "The electrons with a U may settle in several states, and this is the lowest that a search found in this cell."]}, "run_times": {"relaxation_and_ground_state": ["The learned potential PET-OMat, first guess at the structure, which DFT may not use (10 atoms): 10 s on 4 vCPUs (AMD EPYC).", "r²SCAN+U single point, 31 runs: from 9 s (10 atoms, 6×6×6 k-mesh, light settings) to 2.0 min (10 atoms, 432 k-points, spin-polarised) on 4 vCPUs (AMD EPYC), summing to 26 min.", "r²SCAN+U single point, 64 runs (spin-polarised): from 8 s (20 atoms, 108 k-points, light settings) to 1.8 min (20 atoms, 168 k-points, light settings) on 16 vCPUs (AMD EPYC), summing to 23 min.", "r²SCAN+U search for the lowest filling of the orbitals, 5 runs (spin-polarised, light settings): from 43 s (20 atoms, 18 k-points) to 3.4 min (10 atoms, 3×3×3 k-mesh) on 4 vCPUs (AMD EPYC), summing to 11 min.", "r²SCAN+U single point, 4 runs (10 atoms, spin-polarised): from 97 s (5×5×5 k-mesh) to 2.3 min (120 k-points) on 4 vCPUs (AMD EPYC), summing to 8.1 min.", "r²SCAN+U single point, 3 runs (10 atoms, spin-polarised, light settings): from 3.7 min (294 k-points) to 6.0 min (336 k-points) on 16 vCPUs (AMD EPYC), summing to 15 min.", "r²SCAN+U relaxation, 15 runs: from 22 s (10 atoms, 448 k-points, spin-polarised, 2 steps) to 2.8 min (10 atoms, 210 k-points, spin-polarised, 23 steps) on 16 vCPUs (AMD EPYC), summing to 13 min.", "r²SCAN+U single point with band energies, 3 runs (20 atoms, 210 k-points, spin-polarised): from 30 s (bands at 30 k-points) to 41 s (bands at 180 k-points) on 16 vCPUs (AMD EPYC), summing to 1.8 min.", "Together these used 17 vCPU-hours."]}}